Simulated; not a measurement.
{"formula": "La4SbP2O", "space_group": "Cmcm", "property": "Mössbauer parameters", "of": {"nucleus": "121Sb"}, "method": {"name": "r²SCAN+rVV10", "program": "dft", "known_error": "In our tests its isomer shifts missed 16 measured ones by 0.5 mm/s on average, and its quadrupole couplings missed 83 measured ones of various elements, three of them Sb's, by 10% in the median."}, "notes": ["The parameters are for atoms at rest. Velocities are for the γ ray of 37.13 keV. The coupling is eQVzz, for the ground level's tabulated quadrupole moment Q of −543 mb (Stone, IAEA, INDC(NDS)-0833, 2021).", "The isomer shift is against InSb, from the density at the nucleus by a straight line that is fitted to the measured shifts of 16 sites. In our tests that line put InSb itself at +0.47 mm/s, and not at zero. How well it ranks similar crystals hasn't been tested.", "Spin–orbit coupling is left out, which can move the gradients at and beside Sb. In our tests it moved some heavy elements' by next to nothing, and Bi's in Bi₂Se₃ by over half."], "structure": {"cell": {"a": 4.281, "b": 14.099, "c": 14.713}, "sites": [["La", "4a", 0, 0, 0], ["La", "4c", 0, 0.4247, 0.25], ["La", "8f", 0, 0.2639, 0.6223], ["Sb", "4c", 0, 0.1053, 0.25], ["P", "8f", 0, 0.366, 0.0561], ["O", "4c", 0, 0.8377, 0.25]], "relaxed_in": "r²SCAN+rVV10", "starting_structure": "a calculated one from the Alexandria database"}, "values": {"sites": {"Sb": {"isomer_shift_mm_per_s": 1.22, "quadrupole_coupling_mm_per_s": -5.99, "Vzz_1e21_V_per_m2": 13.7, "asymmetry": 0.24, "Vzz_axis": "along c"}}}, "ground_state": {"method": "r²SCAN+rVV10", "program": "dft", "energy_above_hull_meV_per_atom": 24, "magnetic_order": "none"}, "notes_on_the_results": {"notes": ["By Löwdin's projections, Sb's valence shell holds 1.57 s and 4.01 p electrons, of which the p orbital along the axis of Vzz holds 1.32 electrons, and the two across it 1.35 each on average. These counts move charge from anions to cations, so they compare only between sites with like neighbours, and to about 0.03 electron. In our tests an imbalance of under 0.2 electron followed the gradient poorly. In a few test crystals an s electron was worth about −19 mm/s of shift, and a p electron +1."]}, "run_times": {"this_property": ["r²SCAN+rVV10 single point with electric field gradients, 2 runs (16 atoms): 19 s (192 k-points) and 31 s (450 k-points) on 16 vCPUs (AMD EPYC).", "r²SCAN+rVV10 single point (16 atoms, 192 k-points): 29 s on 16 vCPUs (AMD EPYC).", "Together these used 21 vCPU-minutes."]}}